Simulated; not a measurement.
{"formula": "Ca2(O2)F2", "space_group": "C2/m", "property": "relaxed structure and formation energy", "method": {"name": "r²SCAN", "program": "dft", "known_error": "On oxides and halides in our tests, it missed measured formation enthalpies by 0.07 eV per atom and volumes by 1% on average. Its competing phases and elements may have used any of our builds. Put on one zero, their energies agreed within 0.13 meV per atom in nine of ten, but about one magnetic run in fifty ended in another state."}, "notes": ["A learned potential took the relaxation's first steps, and DFT finished it. No distortion of lower symmetry was looked for, except any that an order of spins or orbitals brings, so the crystal may be unstable against one.", "The hull is built from a list of measured and predicted phases of these elements, in the same method. Most of those were relaxed by a learned potential and then loosely by DFT, which in a few left the potential's cell as it was.", "The formation energy is relative to fcc Ca, O₂ molecules and F₂ molecules.", "The gap in r²SCAN is typically 20 to 30% too narrow, by our tests."], "values": {"formation_energy_eV_per_atom": -3.176, "energy_above_hull_meV_per_atom": 27, "cohesive_energy_eV_per_atom": 5.11, "band_gap_eV": 3.34, "gap_is_direct": false, "least_direct_gap_eV": 3.94, "density_g_per_cm3": 3.23, "volume_Å3_per_atom": 12.88, "magnetic_order": "none", "dimensions_of_bonding": 3, "is_polar": false, "nearest_neighbours_Å": {"O–O": 1.48, "Ca–F": 2.36}, "neighbours": {"Ca": "4 F (1 at 2.36, 2 at 2.37 and 1 at 2.42 Å) and 4 O (2 at 2.38 and 2 at 2.39 Å)", "O": "1 O at 1.48 Å and 4 Ca (2 at 2.38 and 2 at 2.39 Å)", "F": "4 Ca (1 at 2.36, 2 at 2.37 and 1 at 2.42 Å)"}, "shortest_distances_of_other_pairs_Å": {"Ca–Ca": 3.65}, "lowest_mixture_of_other_formulas": [{"formula": "CaF2", "space_group": "Fm-3m", "share_of_atoms": 0.5, "formation_energy_eV_per_atom": -4.245, "structure_is_from": "the Materials Project"}, {"formula": "CaO2", "space_group": "C2/c", "share_of_atoms": 0.5, "formation_energy_eV_per_atom": -2.161, "structure_is_from": "OQMD"}], "energy_above_that_mixture_meV_per_atom": 27}, "structure": {"cell": {"a": 5.994, "b": 4.197, "c": 6.156, "beta": 93.66}, "sites": [["Ca", "4i", 0.1999, 0, 0.759], ["O", "4g", 0, 0.3235, 0], ["F", "4i", 0.189, 0, 0.3758]], "relaxed_in": "r²SCAN", "before_relaxation": {"source": "a calculated one from the Open Quantum Materials Database", "space_group": "C2/m", "cell": {"a": 5.88, "b": 4.177, "c": 6.084, "beta": 93.35}, "sites": [["Ca", "4i", 0.2, 0, 0.7575], ["O", "4g", 0, 0.3224, 0], ["F", "4i", 0.1912, 0, 0.3752]]}}, "notes_on_the_results": {"notes": ["Through its 4 O and 4 F, Ca shares edges with 11 Ca, and corners with 2 Ca.", "Another structure of this formula, one from OQMD in space group C2/m too but with its atoms arranged differently, lies 22 meV per atom below the crystal. That structure has a formation energy of −3.198 eV per atom and 13.0 Å³ per atom, and is listed with 6 atoms in its primitive cell. On its own mesh of k-points, that structure's gap is 4.2 eV in r²SCAN.", "No moments survive from a start with parallel spins.", "The band gap is indirect, from the zone-boundary point k = (1, 0, 0) to a point near k = (0, 0.51, 0). The least direct gap lies at a point near k = (0, 0.54, 0). Here k is in the reciprocal axes of the conventional cell."]}, "run_times": {"relaxation_and_ground_state": ["The learned potential PET-MAD, first guess at the structure, which DFT may not use (6 atoms): 17 s on 4 vCPUs (AMD EPYC).", "r²SCAN single point, 2 runs (6 atoms): 7 s (128 k-points, spin-polarised) and 9 s (486 k-points) on 4 vCPUs (AMD EPYC).", "r²SCAN relaxation (6 atoms, 128 k-points, 6 steps): 12 s on 4 vCPUs (AMD EPYC).", "r²SCAN single point with band energies, 3 runs (6 atoms, 128 k-points): from 5 s (bands at 15 k-points) to 8 s (bands at 220 k-points) on 4 vCPUs (AMD EPYC), summing to 19 s.", "Together these used 4.3 vCPU-minutes."]}}